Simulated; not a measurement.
{"property": "migration barrier of a dopant or an impurity", "host": "NiSi", "host_structure": "orthorhombic", "guest": "He", "defect": "interstitial He", "definition": "The highest point of the lowest path that was found on which the guest can travel without end in at least one direction, counted from the defect's lowest form (a form is a relaxed local minimum). As for diffusion in equilibrium, the path needn't pass through that form, though a guest that starts there has to get out of it first. The guest may take a host atom's site while that atom stays beside it (within 3.3 Å for the lowest form, unless the path has a lower one, and about 4.7 Å on the way). It leaves out the energy to form the defect, and any trapping at others.", "method": "Plane-wave PAW DFT in our DFT code, on the host's r²SCAN lattice, with the supercell fixed and all atoms free. Forms were relaxed from many starts and joined by climbing-image elastic bands, in r²SCAN at 420 eV, in 96 sites with 2×2×2 k-points. In all it took 29 relaxations and 27 bands in r²SCAN. r²SCAN's barrier is from single points on the deciding structures, at 520 eV with 4×4×4 k-points. It has no spin polarisation. There is no zero-point, thermal, spin–orbit or added dispersion term.", "known_errors": "r²SCAN missed 13 measured barriers of H, C, N and O in elemental metals by 0.18 eV on average (at worst 0.60 too high). No compound was checked. The search can miss a lower form or path. A second one, with other random starts and twice the effort, moved 3 of 97 barriers by over 0.1 eV. VASP, on the same structures, came within 0.02 eV of 18 r²SCAN barriers of closed-shell defects in hosts with a gap, on average, and 0.11 at worst.", "migration_barrier_eV": {"r2SCAN": 0.88}, "r2SCAN_barrier_is_for_travel": "along [0 1 0]", "directions": {"about": "These are r²SCAN's as relaxed, and those by extent count from form A. Directions and planes are in the conventional cell, and stand for their equivalents, which together may span more dimensions than one path does. All but the lowest had a lighter search, and so are upper bounds.", "r2SCAN_barriers_by_extent_of_travel_eV": {"along [0 1 0]": 0.87, "within the (1 0 0) plane": 1.03, "in all three dimensions": 1.05}}, "path": {"about": "Structures and energies here are r²SCAN's as relaxed, before the final single points, and energies count from form A. A letter stands for all of a form's copies by symmetry, and a hop may be taken either way. Up to five of the lowest forms are listed, with those on the path. Other atoms than those named may lie well off their sites.", "forms": {"A": {"r2SCAN_energy_eV": 0.0, "is": "He between the sites. Nearest to the guest are 4 Si at 2.02 to 2.20 Å, 1 Ni at 2.11 Å and 4 Ni at 2.31 to 2.42 Å."}, "B": {"r2SCAN_energy_eV": 0.6, "is": "He 0.6 Å from a site of Si, with a displaced Si atom 2.1 Å from it. Nearest to the guest are 1 Ni at 1.98 Å, 1 Si at 2.12 Å and 1 Ni at 2.32 Å."}, "C": {"r2SCAN_energy_eV": 0.81, "is": "He 0.6 Å from a site of Si, with a displaced Si atom 1.9 Å from it. Nearest to the guest are 1 Si at 1.92 Å and 2 Ni at 1.97 to 2.11 Å."}}, "hops": [{"hop": 1, "between": ["C", "A"], "largest_moves": "He by 1.7 Å and Si by 1.2 Å", "r2SCAN_energies_along_it_eV": [0.81, 0.84, 0.87, 0.83, 0.64, 0.2, 0.0], "is_the_highest": true}], "a_sequence_of_hops_that_repeats": [1, 1], "at_the_highest_saddle": "Nearest to the guest are 2 Ni at 2.02 to 2.08 Å, 3 Si at 2.10 to 2.39 Å and 1 Ni at 2.31 Å."}, "r2SCAN_as_relaxed_by_sites_in_the_supercell_eV": {"96": 0.87}, "structures": {"about": "The cells are the host's r²SCAN ones. The atoms are those within 4.5 Å of the guest, in Å from it, as r²SCAN relaxed them. The saddle needn't lie beside the lowest form.", "space_group": "Pnma (62)", "conventional_cell_ang": [[5.101, 0.0, 0.0], [0.0, 3.352, 0.0], [0.0, 0.0, 5.566]], "supercell_ang": [[0.0, 0.0, -11.131], [0.0, -10.057, -5.566], [-10.202, 0.0, -5.566]], "lowest_form": ["He 0.00 0.00 0.00", "Si -0.49 0.00 -1.96", "Si 0.32 1.79 1.03", "Si 0.31 -1.79 1.03", "Ni -1.33 0.00 1.64", "Si 2.20 0.00 0.02", "Ni -1.38 1.75 -0.58", "Ni -1.38 -1.75 -0.58", "Ni 1.19 1.70 -1.24", "Ni 1.19 -1.70 -1.24", "Ni 1.25 0.00 2.22", "Si -2.92 0.00 0.01", "Ni 1.26 0.00 -3.36", "Si -0.41 0.00 3.77", "Si -0.41 3.37 -1.84", "Si -0.41 -3.37 -1.84", "Ni -1.30 3.38 1.56", "Ni -1.30 -3.39 1.56", "Si -2.26 -1.69 -2.78", "Si -2.26 1.69 -2.78", "Si 2.15 -3.36 0.03", "Si -2.25 -1.70 2.82", "Si 2.15 3.36 0.03", "Si -2.25 1.70 2.82", "Ni 3.83 0.00 1.56", "Ni 3.74 -1.68 -0.56", "Ni 3.74 1.69 -0.56", "Ni -1.31 0.00 -4.07", "Ni 1.28 -3.41 2.26", "Ni 1.28 3.42 2.25", "Si 2.86 -1.67 -2.76", "Si 2.86 1.68 -2.76", "Si 2.85 -1.67 2.81", "Si 2.85 1.68 2.81", "Ni -3.92 1.67 -1.24", "Ni -3.92 -1.67 -1.24", "Ni -3.84 0.00 2.23", "Si -2.99 -3.35 0.03", "Si -2.98 3.36 0.03"], "highest_saddle": ["He 0.00 0.00 0.00", "Ni 1.62 0.82 0.89", "Ni -1.13 0.74 1.59", "Si 0.05 0.78 -1.95", "Si -2.08 -0.92 0.17", "Ni 1.49 -1.00 -1.46", "Si 0.60 -0.89 2.14", "Ni -1.16 -1.06 -2.10", "Si -0.15 -2.58 -0.74", "Ni 1.52 -2.53 0.77", "Si -1.91 2.38 0.17", "Ni -1.03 -2.51 1.45", "Si 0.50 2.41 2.01", "Ni 1.44 2.48 -1.38", "Si 3.10 -0.90 0.17", "Ni -1.15 2.59 -2.06", "Si 2.47 0.77 -2.60", "Ni -3.58 0.79 0.77", "Si -2.72 0.76 -2.59", "Si 0.56 -1.02 -3.66", "Ni -1.12 -0.93 3.60", "Si 2.42 0.78 3.00", "Si 3.12 2.44 0.16", "Ni -3.69 -0.92 -1.38", "Si -2.75 0.77 3.03", "Si -0.16 4.14 -0.73", "Ni -1.01 0.77 -4.09", "Ni 1.52 4.08 0.76", "Ni 4.11 0.77 1.44", "Si 2.42 -2.64 -2.67", "Si 0.56 2.56 -3.64", "Ni -3.60 -2.60 0.75", "Ni -1.03 4.13 1.45"]}, "warnings_in_any_run_including_those_set_aside": {"cutoff_below_recommended": "The cutoff of 520 eV is below the recommended 700 eV.", "neb_end_point": "The last end point is roughly 0.007 eV above its minimum, with a residual force of 0.0595 eV/Å, so the barrier from this end point is underestimated."}, "run_times": ["a stretch of the search, which is many r²SCAN relaxations and elastic bands, in our DFT code, 2 runs (97 atoms): 5,138 to 6,164 s each on 16 vCPUs (AMD EPYC).", "r²SCAN single point, at the higher cutoff and on the finer mesh, in our DFT code, 4 runs (97 atoms): 176 to 214 s each on 16 vCPUs (AMD EPYC)."]}